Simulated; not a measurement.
{"formula": "MgNb2Co3Bi3", "space_group": "Cc", "property": "electric field gradients and quadrupole couplings", "method": {"name": "r²SCAN", "program": "dft", "known_error": "In our tests on 74 crystals, 83 quadrupole couplings of various elements lay typically 10% from the measured ones, and within 25% four times in five, though small ones can be far off."}, "notes": ["The gradients are for atoms at rest. Vzz is the tensor's principal value of largest size. A coupling is the size of eQVzz/h, for the isotope's tabulated quadrupole moment Q (Stone, IAEA, INDC(NDS)-0833, 2021, and for Bi arXiv:2503.19488). A site's number counts its element's sites in the structure's order. The gradients are calculated with harder PAW data than usual, which can change the gradients at elements other than Bi by about a tenth.", "Spin–orbit coupling is left out, which can move the gradients at and beside Bi. In our tests it moved some heavy elements' by next to nothing, and Bi's in Bi₂Se₃ by over half.", "The remaining notes are on the crystal's structure and ground state.", "r²SCAN puts the magnetic metals Cr, Fe and Co too low in energy beside many of their compounds, so one that has been made can seem unstable, most of all where that element is among its competing phases."], "caution": "The crystal's structure or ground state is in some doubt; see the notes after the results.", "values": {"sites": {"Mg": {"Vzz_1e21_V_per_m2": -0.35, "asymmetry": 0.19, "isotope": "25Mg", "quadrupole_coupling_size_MHz": 1.67, "highest_NQR_line_MHz": 0.496}, "Nb1": {"Vzz_1e21_V_per_m2": -1.04, "asymmetry": 0.14, "isotope": "93Nb", "quadrupole_coupling_size_MHz": 8.03, "highest_NQR_line_MHz": 1.34}, "Nb2": {"Vzz_1e21_V_per_m2": -1.17, "asymmetry": 0.62, "isotope": "93Nb", "quadrupole_coupling_size_MHz": 9.04, "highest_NQR_line_MHz": 1.46}, "Co1": {"Vzz_1e21_V_per_m2": -2.76, "asymmetry": 0.07, "isotope": "59Co", "quadrupole_coupling_size_MHz": 28.0, "highest_NQR_line_MHz": 6.01}, "Co2": {"Vzz_1e21_V_per_m2": -3.22, "asymmetry": 0.26, "isotope": "59Co", "quadrupole_coupling_size_MHz": 32.7, "highest_NQR_line_MHz": 6.95}, "Co3": {"Vzz_1e21_V_per_m2": 4.69, "asymmetry": 0.72, "isotope": "59Co", "quadrupole_coupling_size_MHz": 47.7, "highest_NQR_line_MHz": 9.65}, "Bi1": {"Vzz_1e21_V_per_m2": -11.4, "asymmetry": 0.61, "Vzz_axis": "at 37° to its shortest bond (to Co)", "isotope": "209Bi", "quadrupole_coupling_size_MHz": 116, "highest_NQR_line_MHz": 18.8}, "Bi2": {"Vzz_1e21_V_per_m2": 13.5, "asymmetry": 0.29, "Vzz_axis": "at 63° to its shortest bond (to Co)", "isotope": "209Bi", "quadrupole_coupling_size_MHz": 138, "highest_NQR_line_MHz": 22.9}, "Bi3": {"Vzz_1e21_V_per_m2": -8.7, "asymmetry": 0.66, "Vzz_axis": "at 82° to its shortest bond (to Co)", "isotope": "209Bi", "quadrupole_coupling_size_MHz": 88.7, "highest_NQR_line_MHz": 14.3}}}, "structure": {"cell": {"a": 7.438, "b": 12.885, "c": 7.434, "beta": 109.5}, "sites": [["Mg", "4a", 0, 0.0861, 0], ["Nb", "4a", 0.0004, 0.2514, 0.4909], ["Nb", "4a", 0.4909, 0.0837, 0.4914], ["Co", "4a", 0.1018, 0.4162, 0.3603], ["Co", "4a", 0.1279, 0.2602, 0.8598], ["Co", "4a", 0.138, 0.0952, 0.385], ["Bi", "4a", 0.2348, 0.0811, 0.75], ["Bi", "4a", 0.2504, 0.254, 0.2387], ["Bi", "4a", 0.2559, 0.4223, 0.7422]], "relaxed_in": "r²SCAN", "starting_structure": "a calculated one from the Open Quantum Materials Database"}, "ground_state": {"method": "r²SCAN", "program": "dft", "energy_above_hull_meV_per_atom": 68, "magnetic_order": "none"}, "notes_on_the_results": {"notes": ["By Löwdin's projections, Bi1's p orbital along the axis of Vzz holds 1.26 electrons, and the two across it 1.27 each on average; Bi2's p orbital along the axis of Vzz holds 1.32 electrons, and the two across it 1.24 each on average; Bi3's p orbital along the axis of Vzz holds 1.28 electrons, and the two across it 1.27 each on average. These counts move charge from anions to cations, so they compare only between sites with like neighbours, and to about 0.03 electron. In our tests an imbalance of under 0.2 electron followed the gradient poorly.", "The remaining notes are on the crystal's structure and ground state.", "Spin–orbit coupling narrows the gap in r²SCAN little, if at all. In our tests on such compounds of Pb, Bi or Po, that gap was typically 20 to 30% narrower than HSE06's, which may itself be too wide."]}, "run_times": {"this_property": ["r²SCAN single point with electric field gradients (18 atoms, 5×5×5 k-mesh, 800 eV cutoff): 88 s on 16 vCPUs (AMD EPYC).", "r²SCAN single point (18 atoms, 5×5×5 k-mesh): 58 s on 16 vCPUs (AMD EPYC).", "Together these used 39 vCPU-minutes."]}}